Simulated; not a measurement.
{"material": "HfO2 with Y on 12.5% of the cation sites, Ge on 6.25% of the cation sites and compensating vacancies on 3.12% of the O sites, stress-free", "series": ["Fluorite oxides with 4 Y on cation sites, 2 Ge on cation sites and 2 anion vacancies, in a cell of 32 formula units, stress-free: the host changes", "HfO2 with 4 X on cation sites, 2 Ge on cation sites and 2 anion vacancies, in a cell of 32 formula units, stress-free: the element X changes", "HfO2 with 4 Y on cation sites, 2 X on cation sites and 2 anion vacancies, in a cell of 32 formula units, stress-free: the element X changes", "HfO2 with 2n Y on cation sites, n Ge on cation sites and n anion vacancies, in a cell of 32 formula units, stress-free: the number n changes"], "method": "Plane-wave PAW DFT in our DFT code, with static nuclei, in a neutral periodic cell of 32 formula units, Hf26Y4Ge2O62. Structures were searched with the learned potential PET-MAD, which also proposed the steps, and relaxed on r²SCAN+rVV10's forces at the k-point (¼, ¼, ¼). Values in r²SCAN, PBEsol and LDA are each relaxed again in that functional, on its own lattice, and HSE06's are single points on the r²SCAN+rVV10 structures. Energies, gaps and charges are taken on four k-points that include Γ, after a search for lower electronic states, which also tries spin in the main method, and in the others if the gap is narrow. A gap is between the last filled and the first empty level there, a defect's included. The smooth cutoff is centred at 570 eV, or 510 eV in HSE06. The cell's edges are free and its angles held, but for the monoclinic phase's own. The polar phase's long axis is a, its polar and spacer layers alternate along b, and its polar axis is c. Space groups are those of the pure oxides. Each phase was tested for a plateau by relaxing its atoms further, towards 0.001 eV/Å, and then its cell if they moved, and any fall of over 0.5 meV per formula unit was kept. The cations are in one fixed quasi-random arrangement. Coordinations are Hoppe's effective ones, with their weighted bond lengths. PET-MAD tried each compensating vacancy or guest anion on each site in turn, separately in each stress-free phase. With several such vacancies that reaches only a few of their arrangements, so a phase's lowest one may lie several to tens of meV per formula unit under the one that is given. The search for the tetragonal phase leans against forms in which Hf and Zr lose their eighth bond, and of two searches for a sevenfold phase, one that keeps it whole is preferred to one that half collapses. Two cells' levels are lined up by the mean electrostatic potential at their O atoms. There is no vibrational, surface or interface energy.", "known_errors": ["The checks against measurements give mean differences, for r²SCAN+rVV10 unless another method is named. Our marks were set beforehand. A value's is in brackets, and changes between compositions or stresses have to be within 50% of their size, with 80% going the right way.", "The polar phase's lattice constants, against measured ones of HfO2 with Ce, Y or Zr and of ZrO2: 0.6% off on 16 values (mark 1%). This met our marks.", "The HSE06 gap, against a film of Hf0.5Zr0.5O2: 6% too high on 1 value (mark 10%). This met our marks.", "The tetragonal phase's energy over the monoclinic's at 0 K, against the heats of that change in hot HfO2 and ZrO2: 28% too high on 2 values (mark 30%); the change is 98% off. This missed our marks.", "Whether the dopants with which one lab found a high remanent polarisation (Y, La, Sr, Ba, Nd, Sm and Er) favour polar over monoclinic HfO2, at 6.25%, more than those with a low one (Al, Ga, In, Mg, Co and Ni): 42 of 42 pairs go the right way. This met our marks. The order within either group wasn't tested.", "Which way HfO2's phases move with more Y, Sr, Ba, Mg or Ce, against experiment: 5 of 6 go the right way. This met our marks. The wrong one is Mg's.", "Other dopants weren't checked, nor the effects of vacancies or strain.", "VASP's r²SCAN+rVV10 differs by 6% on 23 energies (of 36 meV per formula unit on average).", "In undoped crystals, on 33 energies (of 47 meV per formula unit on average), the differences from the RPA are 6% for r²SCAN+rVV10, 33% for r²SCAN, 13% for PBEsol, 35% for LDA and 50% for HSE06.", "A doped cell's stress-free phases are searched twice, the second time harder. So a lower form may remain.", "Another quasi-random arrangement of the dopants changed 84 energies between phases by 24% on average, and 28 meV per formula unit at most."], "doubts": ["Some of these results are doubtful; see the notes after them."], "energy_over_the_polar_phase_meV_per_formula_unit": {"monoclinic (P2₁/c)": {"r²SCAN+rVV10": -20.3, "r²SCAN": -33.8, "PBEsol": -36.5, "LDA": -26.2, "HSE06": -39.6, "methods_agree_on_the_sign": "yes"}, "antipolar orthorhombic (Pbca)": {"r²SCAN+rVV10": -2.7, "r²SCAN": 0.9, "PBEsol": -1.8, "LDA": -3.0, "HSE06": 4.2, "methods_agree_on_the_sign": "no"}, "tetragonal (P4₂/nmc)": {"r²SCAN+rVV10": -35.4, "r²SCAN": -29.0, "PBEsol": -32.0, "LDA": -44.7, "HSE06": -32.6, "methods_agree_on_the_sign": "yes"}, "non-polar orthorhombic (Pbcn)": {"r²SCAN+rVV10": 113.0, "r²SCAN": 76.4, "PBEsol": 103.8, "HSE06": 60.3, "methods_agree_on_the_sign": "yes among these, but there is no value in LDA"}}, "lowest_of_these": {"r²SCAN+rVV10": "tetragonal", "r²SCAN": "monoclinic", "PBEsol": "monoclinic", "LDA": "tetragonal", "HSE06": "monoclinic"}, "r²SCAN+rVV10_over_the_polar_phase_in_two_other_quasi_random_arrangements_searched_once_meV_per_formula_unit": [{"monoclinic": -25.2, "antipolar": -1.8, "tetragonal": -60.0, "Pbcn": 93.8}, {"monoclinic": -31.5, "antipolar": -12.9, "tetragonal": -54.4}], "changes": {"from": "HfO2, stress-free", "the monoclinic (P2₁/c) phase's energy over the polar phase's, in meV per formula unit": {"r²SCAN+rVV10": 23.9, "r²SCAN": 27.9, "PBEsol": 24.3, "LDA": 23.4, "HSE06": 29.7, "methods_agree_on_the_sign": "yes"}, "the antipolar orthorhombic (Pbca) phase's energy over the polar phase's, in meV per formula unit": {"r²SCAN+rVV10": 17.1, "r²SCAN": 16.9, "PBEsol": 14.9, "LDA": 15.6, "HSE06": 17.6, "methods_agree_on_the_sign": "yes"}, "the tetragonal (P4₂/nmc) phase's energy over the polar phase's, in meV per formula unit": {"r²SCAN+rVV10": -116.7, "r²SCAN": -111.7, "PBEsol": -107.3, "LDA": -113.0, "HSE06": -109.8, "methods_agree_on_the_sign": "yes"}, "the non-polar orthorhombic (Pbcn) phase's energy over the polar phase's, in meV per formula unit": {"r²SCAN+rVV10": 47.1, "r²SCAN": 56.0, "PBEsol": 41.2, "HSE06": 64.4, "methods_agree_on_the_sign": "yes among these, but there is no value in LDA"}, "the polar phase's gap, in eV": {"r²SCAN+rVV10": -0.73, "r²SCAN": -0.67, "PBEsol": -0.71, "LDA": -0.68, "HSE06": -0.76, "methods_agree_on_the_sign": "yes"}, "the polar phase's last filled and first empty levels, in eV": {"HSE06": [0.08, -0.69]}}, "phases": {"polar orthorhombic (Pca2₁)": {"search": "PET-MAD relaxed 275 starts, of which 162 kept this phase, and r²SCAN+rVV10 refined 18.", "r²SCAN+rVV10": {"a_b_c_A": [5.23, 5.064, 5.093], "volume_per_cation_site_A3": 33.72, "by_element": {"Y": {"coordination": 6.8, "bond_A": 2.28, "bader_charge_e": 2.26}, "Hf": {"coordination": 6.4, "bond_A": 2.122, "bader_charge_e": 2.72}, "Ge": {"coordination": 4.4, "bond_A": 1.826, "bader_charge_e": 2.48}, "O": {"coordination": 3.1, "bond_A": 2.099, "bader_charge_e": -1.37}}, "mean_anion_shifts_from_fluorite_A": {"tetragonal_along_a": 0.302, "polar_along_c": 0.241, "antipolar_along_c": 0.236}, "rms_shift_from_the_pure_phase_A": 0.23}, "r²SCAN": {"a_b_c_A": [5.248, 5.076, 5.109]}, "PBEsol": {"a_b_c_A": [5.226, 5.063, 5.091]}, "LDA": {"a_b_c_A": [5.175, 5.022, 5.044]}, "gap_eV": {"r²SCAN+rVV10": 4.25, "r²SCAN": 4.31, "PBEsol": 3.67, "LDA": 3.69, "HSE06": 5.38}, "lowest_sites_found": [{"what": "anion vacancy", "bonded_sites": ["Ge", "Hf", "Hf"], "nearest_dopant_A": 2.2, "nearest_vacancy_A": 3.0}, {"what": "anion vacancy", "bonded_sites": ["Ge", "Ge", "Hf"], "nearest_dopant_A": 2.0, "nearest_vacancy_A": 3.0}]}, "monoclinic (P2₁/c)": {"search": "PET-MAD relaxed 171 starts, of which 170 kept this phase, and r²SCAN+rVV10 refined 12.", "r²SCAN+rVV10": {"a_b_c_A": [5.267, 5.144, 5.18], "angles_deg": [90.0, 90.0, 99.1], "volume_per_cation_site_A3": 34.64, "by_element": {"Y": {"coordination": 6.3, "bond_A": 2.249, "bader_charge_e": 2.24}, "Hf": {"coordination": 6.5, "bond_A": 2.12, "bader_charge_e": 2.71}, "Ge": {"coordination": 5.3, "bond_A": 1.893, "bader_charge_e": 2.5}, "O": {"coordination": 3.2, "bond_A": 2.107, "bader_charge_e": -1.36}}}, "r²SCAN": {"a_b_c_A": [5.313, 5.168, 5.174], "angles_deg": [90.0, 90.0, 99.4]}, "PBEsol": {"a_b_c_A": [5.281, 5.151, 5.175], "angles_deg": [90.0, 90.0, 99.5]}, "LDA": {"a_b_c_A": [5.216, 5.1, 5.139], "angles_deg": [90.0, 90.0, 99.3]}, "gap_eV": {"r²SCAN+rVV10": 4.21, "r²SCAN": 4.2, "PBEsol": 3.54, "LDA": 3.6, "HSE06": 5.31}, "last_filled_and_first_empty_levels'_shifts_from_the_polar_phase_eV": {"HSE06": [0.12, 0.05]}, "lowest_sites_found": [{"what": "anion vacancy", "bonded_sites": ["Ge", "Hf", "Y"], "nearest_dopant_A": 2.1, "nearest_vacancy_A": 2.6}, {"what": "anion vacancy", "bonded_sites": ["Ge", "Hf", "Y"], "nearest_dopant_A": 2.1, "nearest_vacancy_A": 2.6}]}, "antipolar orthorhombic (Pbca)": {"search": "PET-MAD relaxed 187 starts, of which 166 kept this phase, and r²SCAN+rVV10 refined 11.", "r²SCAN+rVV10": {"a_b_c_A": [5.216, 5.052, 5.085], "volume_per_cation_site_A3": 33.5, "by_element": {"Y": {"coordination": 7.0, "bond_A": 2.276, "bader_charge_e": 2.26}, "Hf": {"coordination": 6.5, "bond_A": 2.125, "bader_charge_e": 2.72}, "Ge": {"coordination": 4.9, "bond_A": 1.859, "bader_charge_e": 2.49}, "O": {"coordination": 3.2, "bond_A": 2.106, "bader_charge_e": -1.37}}}, "r²SCAN": {"a_b_c_A": [5.228, 5.067, 5.099]}, "PBEsol": {"a_b_c_A": [5.214, 5.05, 5.083]}, "LDA": {"a_b_c_A": [5.17, 5.007, 5.038]}, "gap_eV": {"r²SCAN+rVV10": 4.18, "r²SCAN": 4.26, "PBEsol": 3.65, "LDA": 3.64, "HSE06": 5.33}, "last_filled_and_first_empty_levels'_shifts_from_the_polar_phase_eV": {"HSE06": [-0.07, -0.12]}, "lowest_sites_found": [{"what": "anion vacancy", "bonded_sites": ["Ge", "Hf", "Hf"], "nearest_dopant_A": 2.2, "nearest_vacancy_A": 3.0}, {"what": "anion vacancy", "bonded_sites": ["Ge", "Ge", "Hf"], "nearest_dopant_A": 2.0, "nearest_vacancy_A": 3.0}]}, "tetragonal (P4₂/nmc)": {"search": "PET-MAD relaxed 187 starts, of which 183 kept this phase, and r²SCAN+rVV10 refined 18.", "r²SCAN+rVV10": {"a_b_c_A": [5.109, 5.123, 5.079], "volume_per_cation_site_A3": 33.24, "by_element": {"Y": {"coordination": 7.2, "bond_A": 2.298, "bader_charge_e": 2.25}, "Hf": {"coordination": 6.7, "bond_A": 2.137, "bader_charge_e": 2.73}, "Ge": {"coordination": 4.0, "bond_A": 1.775, "bader_charge_e": 2.51}, "O": {"coordination": 3.2, "bond_A": 2.113, "bader_charge_e": -1.37}}, "rms_shift_from_the_pure_phase_A": 0.3, "share_of_Hf_and_Zr_with_eight_bonds_of_those_that_vacancies_allow": 0.62}, "r²SCAN": {"a_b_c_A": [5.125, 5.137, 5.093]}, "PBEsol": {"a_b_c_A": [5.105, 5.119, 5.076]}, "LDA": {"a_b_c_A": [5.058, 5.073, 5.031]}, "gap_eV": {"r²SCAN+rVV10": 4.85, "r²SCAN": 4.86, "PBEsol": 4.31, "LDA": 4.31, "HSE06": 6.06}, "last_filled_and_first_empty_levels'_shifts_from_the_polar_phase_eV": {"HSE06": [-0.08, 0.59]}, "lowest_sites_found": [{"what": "anion vacancy", "bonded_sites": ["Hf", "Hf", "Hf", "Hf"], "nearest_dopant_A": 4.2, "nearest_vacancy_A": 5.7}, {"what": "anion vacancy", "bonded_sites": ["Hf", "Hf", "Hf", "Y"], "nearest_dopant_A": 2.1, "nearest_vacancy_A": 5.7}]}, "non-polar orthorhombic (Pbcn)": {"search": "PET-MAD relaxed 387 starts, of which 114 kept this phase, and r²SCAN+rVV10 refined 8.", "r²SCAN+rVV10": {"a_b_c_A": [5.653, 4.981, 5.176], "volume_per_cation_site_A3": 36.43, "by_element": {"Y": {"coordination": 5.1, "bond_A": 2.193, "bader_charge_e": 2.23}, "Hf": {"coordination": 5.7, "bond_A": 2.078, "bader_charge_e": 2.73}, "Ge": {"coordination": 4.9, "bond_A": 1.845, "bader_charge_e": 2.5}, "O": {"coordination": 2.8, "bond_A": 2.064, "bader_charge_e": -1.37}}}, "r²SCAN": {"a_b_c_A": [5.732, 4.96, 5.214]}, "PBEsol": {"a_b_c_A": [5.679, 4.97, 5.184]}, "gap_eV": {"r²SCAN+rVV10": 4.01, "r²SCAN": 4.07, "PBEsol": 3.61, "HSE06": 5.2}, "last_filled_and_first_empty_levels'_shifts_from_the_polar_phase_eV": {"HSE06": [-0.26, -0.44]}, "lowest_sites_found": [{"what": "anion vacancy", "bonded_sites": ["Hf", "Y", "Y"], "nearest_dopant_A": 2.0, "nearest_vacancy_A": 5.3}, {"what": "anion vacancy", "bonded_sites": ["Ge", "Hf", "Y"], "nearest_dopant_A": 2.0, "nearest_vacancy_A": 5.3}]}}, "r²SCAN+rVV10_structure_of_the_polar_phase": {"cell_A": [[10.46, 0.0, 0.0], [0.0, 10.127, 0.0], [0.0, 0.0, 10.186]], "fractional_positions": {"Y": "0.0119 0.0034 0.0020; 0.5065 0.4968 0.4999; 0.4886 0.7434 0.7510; 0.7381 0.5036 0.2470", "Hf": "0.0154 0.0051 0.5007; 0.0009 0.2430 0.2496; 0.9896 0.2396 0.7410; 0.0031 0.5086 0.9937; 0.9971 0.5172 0.5096; 0.9790 0.7451 0.2552; 0.9796 0.7472 0.7517; 0.2345 0.0019 0.2568; 0.2340 0.0036 0.7558; 0.2580 0.2423 0.9957; 0.2768 0.2170 0.5063; 0.2333 0.5110 0.7461; 0.2679 0.7395 0.9966; 0.2650 0.7403 0.5047; 0.5213 0.0113 0.0048; 0.5178 0.0011 0.4964; 0.4851 0.2415 0.7564; 0.5150 0.5050 0.9972; 0.4859 0.7395 0.2480; 0.7379 0.0134 0.2456; 0.7319 0.0116 0.7450; 0.7793 0.2423 0.9963; 0.7699 0.2428 0.4984; 0.7336 0.5056 0.7508; 0.7616 0.7401 0.9978; 0.7552 0.7438 0.5000", "Ge": "0.2316 0.5472 0.2419; 0.4947 0.2462 0.2580", "O": "0.1455 0.1425 0.1300; 0.1239 0.1461 0.3823; 0.1377 0.1354 0.6261; 0.1235 0.1533 0.8719; 0.1700 0.3876 0.2101; 0.0841 0.3987 0.6520; 0.1754 0.4083 0.9286; 0.1319 0.6433 0.1290; 0.1132 0.6156 0.3728; 0.1242 0.6458 0.6236; 0.1128 0.6400 0.8730; 0.0684 0.9082 0.1951; 0.1755 0.9001 0.4281; 0.0625 0.9120 0.6805; 0.1827 0.8983 0.9204; 0.3957 0.1519 0.1454; 0.3621 0.0765 0.3922; 0.3876 0.1071 0.6326; 0.3653 0.1004 0.8884; 0.4023 0.3271 0.3861; 0.3281 0.3472 0.6576; 0.4222 0.3416 0.9264; 0.3732 0.5906 0.1279; 0.3477 0.6057 0.3628; 0.3666 0.6044 0.6240; 0.3640 0.6004 0.8789; 0.3167 0.8404 0.1789; 0.4359 0.8278 0.4335; 0.3120 0.8483 0.6701; 0.4313 0.8410 0.9473; 0.6516 0.1369 0.1118; 0.6033 0.1476 0.3566; 0.6369 0.1501 0.6141; 0.6158 0.1437 0.8695; 0.5568 0.3859 0.1748; 0.6798 0.3935 0.4238; 0.5741 0.4018 0.6946; 0.6826 0.4048 0.9378; 0.6203 0.6436 0.1208; 0.6142 0.6516 0.3729; 0.6392 0.6348 0.6239; 0.6233 0.6342 0.8785; 0.5649 0.9136 0.1830; 0.6856 0.9194 0.4256; 0.5709 0.9207 0.6706; 0.6765 0.9086 0.9234; 0.8877 0.1207 0.1323; 0.8717 0.1148 0.3718; 0.8864 0.1067 0.6221; 0.8644 0.1143 0.8674; 0.8855 0.3690 0.1388; 0.9467 0.3529 0.4100; 0.8322 0.3516 0.6566; 0.9326 0.3507 0.8968; 0.8891 0.6223 0.1208; 0.8633 0.6151 0.3824; 0.8789 0.6116 0.6312; 0.8655 0.5999 0.8770; 0.8173 0.8478 0.1735; 0.9285 0.8425 0.4310; 0.8134 0.8437 0.6764; 0.9213 0.8323 0.9211"}}, "notes_on_the_results": {"doubts": ["The cell that is listed as tetragonal is so only on average. It has distorted with the cell's own period, and only 62% of the Hf and Zr that could have eight bonds keep them. An undistorted tetragonal phase would lie higher.", "In LDA, the Pbcn phase relaxed to a structure nearer to the tetragonal phase. It ended 0.35 Å rms from the pure tetragonal phase, with 1 atom over 0.7 Å from its sites, and 15% of the way to the antipolar phase."]}, "run_times": ["one phase's search with PET-MAD, and its r²SCAN+rVV10 relaxations in our DFT code, 20 runs (94 atoms): 686 to 8,716 s each on 8 vCPUs (AMD EPYC, Intel Xeon).", "tighter r²SCAN+rVV10 relaxations of the phases in our DFT code, 14 runs (94 atoms): 60 to 318 s each on 8 vCPUs (AMD EPYC, Intel Xeon).", "r²SCAN+rVV10 single points in our DFT code, with a search for lower electronic states and Bader charges (94 atoms): 1,534 s on 8 vCPUs (AMD EPYC).", "the phases, bands and saddle relaxed again in r²SCAN, in our DFT code, with steps from PET-MAD (94 atoms): 810 s on 8 vCPUs (Intel Xeon).", "tighter r²SCAN relaxations of the phases in our DFT code (94 atoms): 402 s on 8 vCPUs (AMD EPYC).", "r²SCAN single points in our DFT code, with a search for lower electronic states (94 atoms): 781 s on 8 vCPUs (AMD EPYC).", "the phases, bands and saddle relaxed again in PBEsol, in our DFT code, with steps from PET-MAD (94 atoms): 876 s on 8 vCPUs (AMD EPYC).", "tighter PBEsol relaxations of the phases in our DFT code (94 atoms): 248 s on 8 vCPUs (AMD EPYC).", "PBEsol single points in our DFT code, with a search for lower electronic states (94 atoms): 479 s on 8 vCPUs (Intel Xeon).", "the phases, bands and saddle relaxed again in LDA, in our DFT code, with steps from PET-MAD (94 atoms): 1,448 s on 8 vCPUs (Intel Xeon).", "tighter LDA relaxations of the phases in our DFT code (94 atoms): 204 s on 8 vCPUs (AMD EPYC).", "LDA single points in our DFT code, with a search for lower electronic states (94 atoms): 364 s on 8 vCPUs (Intel Xeon).", "HSE06 single points in our DFT code, with a search for lower electronic states (94 atoms): 71 s on one H100.", "r²SCAN+rVV10 single points in our DFT code, with a search for lower electronic states, 2 runs (94 atoms): 201 to 655 s each on 8 vCPUs (AMD EPYC, Intel Xeon)."]}